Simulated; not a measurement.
{"formula": "EuAu2Al2", "space_group": "P4/nmm", "property": "Bader charges", "method": {"name": "r²SCAN, with Bader's analysis of the density", "program": "our DFT code", "known_error": "In our tests on over 100 crystals, our DFT code's and VASP's mean charges of an element differed by 0.01 e in the median, and by about 0.3 e at most, in perchlorates, where our DFT code's match a calculation with all the electrons."}, "notes": ["Sites are numbered by element in the order of the structure's list, and are given only where an element's atoms differ by 0.05 e or more.", "A Bader charge is not an oxidation state: in a salt it's usually smaller, and in an alloy it also counts how the atoms share the space.", "Our own script averages the atoms' charges, and gives any maximum of the density on a bond between two like atoms of a non-metal or metalloid to those atoms.", "Electrons between the atoms, as in an electride, count as an atom's unless the density has a maximum there.", "The values leave out spin–orbit coupling.", "The remaining notes are on the crystal's structure and ground state.", "r²SCAN puts Eu's filled 4f levels too high, which narrows the gap of a compound of divalent Eu or closes it, and its volume can be 5% too small.", "r²SCAN can choose the wrong magnetic order in a metal."], "caution": "The crystal's structure or ground state is in some doubt; see the notes after the results.", "structure": {"origin_choice": 2, "cell": {"a": 4.432, "c": 10.466}, "sites": [["Eu", "2c", 0.25, 0.25, 0.2488], ["Au", "2a", 0.75, 0.25, 0], ["Au", "2c", 0.25, 0.25, 0.6304], ["Al", "2b", 0.75, 0.25, 0.5], ["Al", "2c", 0.25, 0.25, 0.8721]], "relaxed_in": "r²SCAN", "starting_structure": "a calculated one from the Materials Project"}, "values": {"mean_charges_e": {"Eu": 1.4, "Au": -2.31, "Al": 1.61}, "charges_of_unlike_sites_e": {"Au1": -1.75, "Au2": -2.86, "Al1": 1.58, "Al2": 1.64}, "mean_basin_volumes_Å3": {"Eu": 19.9, "Au": 32.2, "Al": 9.3}}, "ground_state": {"method": "r²SCAN", "program": "our DFT code", "energy_above_hull_meV_per_atom": 0, "magnetic_order": "antiferromagnetic"}, "notes_on_the_results": {"notes": ["The remaining notes are on the crystal's structure and ground state.", "Spin–orbit coupling takes the ground state's density of states at the Fermi level from 0.64 to 0.86 per eV per atom. So large a change may come from a sharp peak, and is then unreliable."]}, "run_times": {"this_property": ["Our DFT code, r²SCAN single point with Bader charges (20 atoms, 216 k-points, spin-polarised): 56 s on 16 vCPUs (AMD EPYC)."]}}